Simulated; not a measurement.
{"property": "the formation energy and dipole of a step, from a vicinal face", "crystal": "fcc Cu", "terrace": "(111)", "step": "the open step along [11-2]", "vicinal_face": "(132)", "PBEsol_sizes_ang": {"terraces' width": 5.05, "step's period": 4.37, "step's height": 2.06}, "series": ["The open step along [11-2] on Cu(111), by the terraces' width", "The open step along [11-2] between (111) terraces, on the (132) faces of fcc crystals, by the crystal"], "method": "Plane-wave PAW DFT in VASP 6.6.1, in r²SCAN+rVV10, PBEsol, RPBE and LDA, with the dataset Cu (made for PBE), a cutoff of 400 eV and 0.3 eV of first-order Methfessel–Paxton smearing, from which the energies are extrapolated to none. In rVV10, b is 11.95. PBEsol relaxed the atoms, keeping their symmetry, until no force passed 0.008 eV/Å, with rough real-space projectors and 30 k-points in the whole zone. Each method's energy is a single point on that structure, stretched to the method's own bulk lattice, on 156 k-points in PBEsol and as dense a mesh in the others. Each slab's energy includes a small correction for the truncation of its Ewald sum. The runs have no spin. There is no spin–orbit, zero-point or thermal term. No reconstruction was tried, though some real faces and edges have one.", "definitions": "A vicinal face is a regular staircase of terraces and steps, each one layer high. The step's energy is the face's energy less that of its terraces, for each period or length of step, so it includes the steps' interaction at this spacing. The terraces' part is read from a straight line through the energies of relaxed flat slabs of 4 to 13 layers, whose single points have 1936 k-points, at as many Cu atoms for the area projected on the terrace. That fit, and the mean that gives the terrace's work function, weight the thicker slabs more. The dipole is the fall in the work function from the flat terrace's, times the face's area for each period of step and the vacuum's permittivity, and is positive with its positive end outward. Each slab was cut from the bulk crystal with a centre of inversion, so that its two faces are alike, and no atom is held. Lengths are in Å, and atoms are listed from the outermost in. Neighbours are those within 3.03 Å as cut. An atom's move and the mean change in its distances to them are from the slab as cut. Its d centre is the mean energy of its filled d states, relative to the Fermi level.", "known_errors": "This method missed our check against 13 measured step energies, some of which are free energies at high temperature. r²SCAN+rVV10's median error was 17% (PBEsol 11%, LDA 14%, RPBE 41%), within our mark of 20%, but only 61% of clearly different pairs came in the right order, where we asked for 80%. Its eight values on Cu, Ag, Pt and Pb were all within 20%, and two on TiN(100) within 31%. On Nb(110) it was five times the measured value, whose surface probably held oxygen. Its dipoles were 28% under the measured one on Cu(111), and 76% under on Pt(111). In PBEsol tests, steps' energies on Cu(111), Cu(100), Ru(0001), Mo(110) and Ir(111) stayed within ±1.5% in slabs 16 to 24 Å thick. Al's were up to 17% higher at 18 Å than at 24 Å with a denser k-mesh and wider smearing, and their dipoles were up to 3.5 times as large, or of the other sign. From 24 to 36 Å, four of Al's then stayed within ±3%, though their dipoles still moved by 10 to 28%. One on Ir(110) varied by ±9% from 18 to 30 Å, one on Pb(100) by ±10% from 18 to 24 Å, and one on Pb(111) by ±13% from 18 to 36 Å. On wide terraces of Cu and Ag, a k-mesh 1.7 times as dense each way moved them by 1 to 3%. Relaxing in each method moved those on Cu, Ru, Mo and TiN(100) by at most 0.5%. None of 13 steps found a lower structure when shaken in a cell twice as long.", "step_energy_meV_per_period": {"r²SCAN+rVV10": 653, "PBEsol": 632, "RPBE": 476, "LDA": 672}, "step_energy_meV_per_ang": {"r²SCAN+rVV10": 149.2, "PBEsol": 144.6, "RPBE": 105.6, "LDA": 155.5}, "agreement": "The methods agree on its sign, and their range is 32% of their mean.", "changes_in_PBEsol's_energy_per_period_in_numerical_checks": {"a slab about 13 Å thick in place of 18": "+4 meV (1%)", "a k-mesh about 1.25 times as coarse each way": "-2 meV (0%)", "the two flat slabs of the nearest thicknesses in place of the line through all": "+0 meV (0%)"}, "vicinal_face's_surface_energy_J_per_m2": {"r²SCAN+rVV10": 2.125, "PBEsol": 1.918, "RPBE": 1.315, "LDA": 2.105}, "vicinal_face's_work_function_eV": {"r²SCAN+rVV10": 4.5, "PBEsol": 4.52, "RPBE": 4.22, "LDA": 4.79}, "step_dipole_debye_per_period": {"r²SCAN+rVV10": 0.268, "PBEsol": 0.255, "RPBE": 0.233, "LDA": 0.244}, "change_in_PBEsol's_dipole_on_the_thinner_slab": "-0.006 debye (2%)", "in_PBEsol": {"missing_neighbours_per_period_beyond_the_terraces'": 4.0, "estimate_from_the_terrace's_energy_and_square_roots_of_neighbour_counts_meV_per_period": 846, "fall_in_the_step's_energy_by_relaxation_meV_per_period": 79, "slab": {"face": "(132)", "atoms": {"Cu": 35}, "thickness_in_the_terrace's_layers": 8.8, "cell_ang": [[4.372, 0.0, 0.0], [-1.457, 5.453, 0.0], [0.0, 0.0, 28.2]], "upper_face's_atoms_that_lack_neighbours": ["Cu at 2.18 3.48 22.05; 6 neighbours; moved by +0.00 -0.03 -0.16; bonds -2.9%; d centre -2.33 eV", "Cu at 0.00 2.35 21.65; 8 neighbours; moved by +0.00 +0.01 -0.08; bonds -1.3%; d centre -2.50 eV", "Cu at 2.20 1.17 21.24; 9 neighbours; moved by +0.01 +0.00 -0.01; bonds -0.7%; d centre -2.58 eV", "Cu at 0.00 0.02 20.80; 10 neighbours; moved by +0.00 +0.02 +0.02; bonds -0.3%; d centre -2.69 eV", "Cu at 0.71 4.33 20.33; 11 neighbours; moved by -0.02 +0.05 +0.03; bonds -0.3%; d centre -2.82 eV"]}}, "terrace's_surface_energy_J_per_m2": {"r²SCAN+rVV10": 1.822, "PBEsol": 1.613, "RPBE": 1.095, "LDA": 1.774}, "terrace's_work_function_eV": {"r²SCAN+rVV10": 4.92, "PBEsol": 4.92, "RPBE": 4.56, "LDA": 5.18}, "bulk_lattices_ang": {"r²SCAN+rVV10": {"a": 3.571}, "PBEsol": {"a": 3.57}, "RPBE": {"a": 3.677}, "LDA": {"a": 3.528}}, "run_times": ["r²SCAN+rVV10 fit of a bulk lattice, in VASP (1 atoms): 269 s on 16 vCPUs (AMD EPYC).", "PBEsol fit of a bulk lattice, in VASP (1 atoms): 50 s on 16 vCPUs (AMD EPYC).", "RPBE fit of a bulk lattice, in VASP (1 atoms): 55 s on 16 vCPUs (AMD EPYC).", "LDA fit of a bulk lattice, in VASP (1 atoms): 34 s on 16 vCPUs (AMD EPYC).", "PBEsol relaxation of a slab, in VASP (35 atoms): 357 s on 32 vCPUs (Intel Xeon).", "r²SCAN+rVV10 single point of a slab, in VASP (35 atoms): 2,017 s on 32 vCPUs (AMD EPYC).", "PBEsol relaxation of a slab, in VASP, 11 runs (4 to 25 atoms): 33 to 798 s each on 16 vCPUs (AMD EPYC, Intel Xeon).", "r²SCAN+rVV10 single point of a slab, in VASP, 10 runs (4 to 13 atoms): 182 to 1,030 s each on 16 vCPUs (AMD EPYC, Intel Xeon).", "PBEsol single point of a slab, in VASP, 2 runs (35 atoms): 935 to 1,329 s each on 32 vCPUs (AMD EPYC).", "PBEsol single point of a slab, in VASP, 11 runs (4 to 25 atoms): 43 to 1,329 s each on 16 vCPUs (AMD EPYC, Intel Xeon).", "RPBE single point of a slab, in VASP (35 atoms): 4,046 s on 32 vCPUs (Intel Xeon).", "RPBE single point of a slab, in VASP, 10 runs (4 to 13 atoms): 32 to 542 s each on 16 vCPUs (AMD EPYC, Intel Xeon).", "LDA single point of a slab, in VASP (35 atoms): 1,300 s on 32 vCPUs (Intel Xeon).", "LDA single point of a slab, in VASP, 10 runs (4 to 13 atoms): 43 to 362 s each on 16 vCPUs (AMD EPYC, Intel Xeon)."]}